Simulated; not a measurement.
{"formula": "HfTiSn", "space_group": "P6_3/mmc", "property": "Mössbauer parameters", "of": {"nucleus": "119Sn"}, "method": {"name": "r²SCAN", "program": "dft", "known_error": "In our tests its isomer shifts missed 27 measured ones by 0.12 mm/s on average, and its splittings were typically a quarter off, and too large for tin(II)."}, "notes": ["The parameters are for atoms at rest. Velocities are for the γ ray of 23.87 keV. The splitting has the sign of eQVzz, for the excited level's tabulated quadrupole moment Q of −132 mb (Stone, IAEA, INDC(NDS)-0833, 2021).", "The hyperfine field rests on the calculated magnetic order, leaves out its orbital and dipolar parts, and isn't given as a value. At Sb in Pd₂MnSb it was 15% too large (Phys. Rev. C 13, OSTI 7362589).", "The isomer shift is against CaSnO₃ or SnO₂, from the density at the nucleus by a straight line that is fitted to the measured shifts of 27 sites. How well it ranks similar crystals hasn't been tested.", "Spin–orbit coupling is left out, which can move the gradients at and beside Hf and Sn. In our tests it moved some heavy elements' by next to nothing, and Bi's in Bi₂Se₃ by over half.", "The gradients are those of the magnetic state, whose order, uneven filling of the orbitals or slight distortion can give a site a gradient or an asymmetry that the structure's symmetry forbids."], "caution": "The crystal's structure or ground state is in some doubt; see the notes after the results.", "structure": {"cell": {"a": 4.827, "c": 5.838}, "sites": [["Hf", "2a", 0, 0, 0], ["Ti", "2c", "1/3", "2/3", 0.25], ["Sn", "2d", "1/3", "2/3", 0.75]], "relaxed_in": "r²SCAN", "starting_structure": "a calculated one from the Alexandria database"}, "values": {"sites": {"Sn": {"isomer_shift_mm_per_s": 1.53, "quadrupole_splitting_mm_per_s": -0.51, "Vzz_1e21_V_per_m2": 6.14, "asymmetry": 0, "Vzz_axis": "along c (towards a neighbouring Ti)", "contact_hyperfine_field_T": null}}}, "ground_state": {"method": "r²SCAN", "program": "dft", "energy_above_hull_meV_per_atom": 52, "magnetic_order": "antiferromagnetic", "kind_of_order_is_decided_in_this_method": false}, "notes_on_the_results": {"notes": ["At Sn the calculation gives a contact hyperfine field of size 0.1 T.", "By Löwdin's projections, Sn's valence shell holds 1.30 s and 3.21 p electrons, of which the p orbital along the axis of Vzz holds 1.03 electrons, and the two across it 1.09 each on average. These counts move charge from anions to cations, so they compare only between sites with like neighbours, and to about 0.03 electron. In our tests an imbalance of under 0.2 electron followed the gradient poorly. In a few test crystals an s electron was worth about +3.6 mm/s of shift, and a p electron −0.4.", "The remaining notes are on the crystal's structure and ground state.", "The magnetic order is undecided, since the lowest states are too close to rank with confidence. Only some starts reach its moments, and DFT often gives such a metal moments that the real one lacks, so this one's may not be real."]}, "run_times": {"this_property": ["r²SCAN single point with electric field gradients (6 atoms, 4,046 k-points, spin-polarised): 1.9 min on 16 vCPUs (AMD EPYC).", "r²SCAN single point with electric field gradients (6 atoms, 1,859 k-points, spin-polarised): 3.3 min on 4 vCPUs (AMD EPYC).", "r²SCAN single point (6 atoms, 900 k-points, spin-polarised): 2.3 min on 4 vCPUs (AMD EPYC).", "Together these used 52 vCPU-minutes."]}}